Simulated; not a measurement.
{"formula": "KNaCoBr4", "space_group": "P2_1/m", "property": "magnetic ground state among collinear orders", "method": {"name": "r²SCAN+U+rVV10 (U = 2.3 eV on Co)", "program": "dft", "known_error": "On oxides and halides with a U in our tests, it told rightly whether a magnet has a net moment or is an antiferromagnet in 158 of 184, missed measured ordered moments by 0.3 μB on average, and gave an order to 10 of 11 that really have none. Its competing phases and elements may have used any of our builds. Put on one zero, their energies agreed within 0.13 meV per atom in nine of ten, but about one magnetic run in fifty ended in another state."}, "notes": ["The moments are spins alone, and a site's is that within a sphere whose radius is about 0.4 of its atom's shortest bond.", "A label such as Br1 counts that element's sites, in the structure's order.", "In our tests on five chlorides and bromides, the gap in r²SCAN with a U was up to 1.5 eV too narrow."], "caution": "Some of these results are doubtful; see the notes after them.", "structure": {"cell": {"a": 6.975, "b": 7.281, "c": 8.627, "beta": 107.21}, "sites": [["K", "2e", 0.2386, 0.25, 0.0564], ["Na", "2e", 0.228, 0.25, 0.5586], ["Co", "2e", 0.7716, 0.25, 0.6797], ["Br", "2e", 0.5527, 0.25, 0.4077], ["Br", "2e", 0.58, 0.25, 0.8704], ["Br", "4f", -0.0051, 0.4962, 0.2696]], "relaxed_in": "r²SCAN+U+rVV10 (U = 2.3 eV on Co)", "starting_structure": "a calculated one from the Alexandria database"}, "values": {"magnetic_order": "antiferromagnetic", "kind_of_order_is_decided_in_this_method": true, "net_moment_μB_per_formula_unit": 0.0, "site_moments_μB": {"Co": [2.59, -2.59], "Br1": [0.04, -0.04], "Br2": [0.04, -0.04], "Br3": [0.04, -0.04]}, "list_of_orders": [{"order": "the ground state's order (spins opposed in half of the Co–Co pairs at 5.50 Å, half at 6.60 Å and all at 6.97 Å)", "energy_meV_per_magnetic_atom": -1.2}, {"order": "spins opposed in half of the Co–Co pairs at 5.50 Å, half at 6.60 Å and none at 6.97 Å", "energy_meV_per_magnetic_atom": -1.2}, {"order": "spins opposed in all of the Co–Co pairs at 5.50 Å, all at 6.60 Å and all at 6.97 Å", "energy_meV_per_magnetic_atom": -0.5}, {"order": "spins opposed in all of the Co–Co pairs at 5.50 Å, all at 6.60 Å and none at 6.97 Å", "energy_meV_per_magnetic_atom": -0.4}, {"order": "parallel spins", "energy_meV_per_magnetic_atom": 0}]}, "ground_state": {"method": "r²SCAN+U+rVV10", "program": "dft", "energy_above_hull_meV_per_atom": 28}, "notes_on_the_results": {"notes": ["By their coarse meshes of k-points, the list's energies can be several meV off.", "Spins are opposed in half of the Co–Co pairs at 5.50 Å and in half at 6.23 Å. The spins form alternating (110) layers, 4.9 Å apart.", "This is the lowest state found from 11 collinear starts. The list's distances and energies, per Co, are from rougher runs with fewer k-points, on the structure relaxed from parallel spins. With the full k-points, and relaxed only where that promised a gain, this state lies 1.2 meV per Co below parallel spins. Relaxing this order promised next to no gain, so its structure is the one to which the parallel start relaxed. The list leaves out further states, from −0.3 up.", "The electrons with a U may settle in several states, and this is the lowest that a search found in this cell."]}}